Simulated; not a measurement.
{"formula": "Cs3TiF7", "space_group": "P4/mbm", "property": "band gap", "method": {"name": "HSE06, without phonons or spin–orbit coupling, but for the values that name the coupling", "program": "dft", "known_error": "We have no test on such crystals, and in our tests on other compounds of early transition metals HSE06 was usually wider than the measured gap, mostly an edge of absorption, by 0.4 to 1.0 eV."}, "structure": {"cell": {"a": 8.41, "c": 6.311}, "sites": [["Cs", "2a", 0, 0, 0], ["Cs", "4h", 0.191, 0.691, 0.5], ["Ti", "2d", 0, 0.5, 0], ["F", "2b", 0, 0, 0.5], ["F", "4g", 0.1573, 0.6573, 0], ["F", "8k", 0.3898, 0.8898, 0.2123]], "relaxed_in": "r²SCAN", "starting_structure": "a measured one from the Crystallography Open Database"}, "values": {"band_gap_eV": 5.18, "gap_type": "direct", "valence_top_at": "Γ", "conduction_bottom_at": "Γ", "least_direct_gap_eV": 5.18, "band_gap_with_spin_orbit_eV": 5.17}, "ground_state": {"method": "r²SCAN", "program": "dft", "energy_above_hull_meV_per_atom": 0, "band_gap_eV": 3.61, "magnetic_order": "none"}, "notes_on_the_results": {"notes": ["The gap with spin–orbit coupling is HSE06's, less the 0.01 eV that the coupling takes from the gap in r²SCAN on this structure."]}, "run_times": {"this_property": ["HSE06 single point with band energies (22 atoms, 3×3×3 k-mesh, bands at 6 k-points): 28 s on 16 vCPUs (AMD EPYC).", "r²SCAN+SOC single point with band energies (22 atoms, 24 k-points, with a search for the band edges over many further k-points): 18 s on 16 vCPUs (AMD EPYC).", "Together these used 12 vCPU-minutes.", "Of these, the runs added for a study of the band edges with spin–orbit coupling (methods run: r²SCAN+SOC) used 4.8 vCPU-minutes.", "A calculation may also rest on runs that weren't added for it."]}}